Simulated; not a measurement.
{"formula": "Ba4BiPBr2", "space_group": "P2/m", "property": "effective masses", "method": {"name": "r²SCAN+rVV10 without spin–orbit coupling or phonons, as the bare bands' conductivity masses, averaged over each edge's carriers at 300 K", "program": "The DFT code and BoltzTraP2 26.3.1", "known_error": "Without spin–orbit coupling, masses in compounds of Tl, Pb, Bi, Po or At can be far off, and in our tests on two lead chalcogenides were about four times the measured ones or more."}, "notes": ["A carrier's mass is the harmonic mean over directions.", "The distance to the next band is the least at one k-point, among the states within 0.1 eV of the edge.", "Spin–orbit coupling on its heavy atoms can change the masses markedly.", "Values are capped at 50 mₑ. A heavier mass is only rough, and the interpolation's noise can make it far too light.", "The remaining notes are on the crystal's structure and ground state.", "The ground state's two gaps alone don't show whether spin–orbit coupling has inverted the bands.", "Without spin–orbit coupling, the gap in r²SCAN+rVV10 of a compound of Pb, Bi or Po can be far wider than the real one, as it is in PbTe and Bi₂Te₃.", "With spin–orbit coupling a gap in r²SCAN+rVV10 is usually too narrow, unless the bands are inverted, so it needn't be nearer the real one than the gap without."], "structure": {"cell": {"a": 8.249, "b": 4.857, "c": 8.448, "beta": 110.02}, "sites": [["Ba", "2m", 0.223, 0, 0.7282], ["Ba", "2n", 0.2291, 0.5, 0.2596], ["Bi", "1a", 0, 0, 0], ["P", "1f", 0, 0.5, 0.5], ["Br", "1e", 0.5, 0.5, 0], ["Br", "1g", 0.5, 0, 0.5]], "relaxed_in": "r²SCAN+rVV10", "starting_structure": "a calculated one from the Alexandria database"}, "values": {"electron_mass_mₑ": 0.46, "electron_masses_by_direction_mₑ": {"at 16° from c": 0.51, "across that direction": 0.44}, "electron_density_of_states_mass_mₑ": 0.9, "effective_density_of_conduction_states_at_300_K_per_cm3": 2.1e+19, "conduction_bottom_at": "Γ", "distance_to_the_next_conduction_band_eV": 0.0, "hole_mass_mₑ": 0.95, "hole_masses_by_direction_mₑ": {"along b": 0.37, "along [101]": 2.3, "along [10−1]": "over 50"}, "hole_density_of_states_mass_mₑ": 2.2, "effective_density_of_valence_states_at_300_K_per_cm3": 8.4e+19, "valence_top_at": "Γ", "distance_to_the_next_valence_band_eV": 0.27}, "ground_state": {"method": "r²SCAN+rVV10", "program": "dft", "energy_above_hull_meV_per_atom": 47, "magnetic_order": "none"}, "notes_on_the_results": {"notes": ["Holes, whose edge lies at Γ: 0.37 mₑ along b, 2.27 along [101] and 97 along [10−1], with a harmonic mean of 0.95. Their density-of-states mass, with all bands and valleys, is 2.24 mₑ. At the edge's own wavevector, the next band lies 0.36 eV lower. Among the states within 0.1 eV of the edge, that vertical distance falls to about 0.27 eV."]}, "run_times": {"this_property": ["r²SCAN+rVV10 single point with band energies, 6 runs (8 atoms, 80 k-points): from 6 s (bands at 52 k-points) to 15 s (bands at 259 k-points) on 16 vCPUs, summing to 65 s.", "BoltzTraP2, band interpolation and Boltzmann transport (8 atoms, 5 bands, 814 irreducible k-points): 20 s on 4 vCPUs (AMD EPYC).", "Together these used 19 vCPU-minutes."]}}